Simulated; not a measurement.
{"formula": "Bi2WO6", "space_group": "Aea2", "property": "Seebeck coefficient against doping and temperature", "of": {"carriers": "holes"}, "method": {"name": "Boltzmann equation at a constant relaxation time, on HSE06's bands with spin–orbit coupling, as our own script fitted them to its levels and r²SCAN's", "program": "The DFT code and BoltzTraP2 26.3.1", "known_error": "In our only tests with gaps over 1 eV in r²SCAN, on three oxides and TiCoSb, whose gaps reach 2.2 eV, it fell short of all 14 measured coefficients, typically by a third. Our checks add no k-points between the lines that a note describes, so a value can occasionally be off by several times what they show, above all where many bands cross near an edge, as in a supercell."}, "notes": ["Each mass is that of one parabolic band with as many holes and the same conductivity or Seebeck coefficient.", "The values without an axis are for grains of all orientations side by side.", "While one sign of carrier conducts, the coefficient depends on how the relaxation time changes with energy, and not on its length. The second set of values has scattering in proportion to the density of states, which in doped crystals missed measurements by more, nearly always falling short, and sometimes had the wrong sign.", "Doping only moves the Fermi level in the static crystal's bands, which is crude at 10²¹ per cm³. Phonon drag and polarons are left out, and whether the crystal can be so doped or so heated isn't calculated."], "caution": "Some of these results are doubtful; see the notes after them.", "values": {"net_doping_per_cm3": [1e+18, 1e+19, 1e+20, 1e+21], "seebeck_coefficient_microvolt_per_K": {"300 K": [735, 536, 340, 153], "600 K": [802, 604, 406, 209], "900 K": [838, 639, 441, 243]}, "seebeck_coefficient_with_scattering_by_density_of_states_microvolt_per_K": {"300 K": [685, 487, 292, 117], "600 K": [770, 572, 374, 184], "900 K": [818, 620, 422, 228]}, "seebeck_coefficient_by_axis_microvolt_per_K": {"a": {"300 K": [742, 544, 347, 165], "600 K": [837, 638, 441, 248], "900 K": [878, 680, 482, 284]}, "b": {"300 K": [726, 528, 331, 139], "600 K": [775, 577, 378, 177], "900 K": [799, 601, 402, 201]}, "c": {"300 K": [754, 556, 360, 180], "600 K": [831, 632, 434, 236], "900 K": [863, 664, 466, 267]}}, "conductivity_over_relaxation_time_1e18_per_ohm_m_s": {"300 K": [0.0062, 0.062, 0.62, 6.2], "600 K": [0.0056, 0.056, 0.56, 5.4], "900 K": [0.0049, 0.049, 0.49, 4.8]}, "conductivity_over_relaxation_time_by_axis_1e18_per_ohm_m_s": {"a": {"300 K": [0.0033, 0.033, 0.33, 3.4], "600 K": [0.0035, 0.035, 0.35, 3.5], "900 K": [0.0037, 0.037, 0.37, 3.7]}, "b": {"300 K": [0.011, 0.11, 1.1, 11], "600 K": [0.009, 0.09, 0.9, 8.3], "900 K": [0.0068, 0.068, 0.68, 6.2]}, "c": {"300 K": [0.0039, 0.039, 0.39, 4.2], "600 K": [0.0043, 0.043, 0.43, 4.4], "900 K": [0.0043, 0.043, 0.43, 4.3]}}, "fermi_level_below_the_valence_band_top_eV": {"300 K": [-0.15, -0.09, -0.03, 0.04], "600 K": [-0.37, -0.25, -0.13, 0.01], "900 K": [-0.59, -0.42, -0.24, -0.05]}, "conductivity_mass_in_electron_masses": {"300 K": [4.5, 4.5, 4.5, 4.5], "600 K": [5.0, 5.0, 5.0, 5.2], "900 K": [5.7, 5.7, 5.7, 5.9]}, "seebeck_mass_in_electron_masses": {"300 K": [6.5, 6.5, 6.5, 6.3], "600 K": [5.5, 5.5, 5.4, 5.2], "900 K": [4.8, 4.8, 4.8, 4.6]}, "highest_power_factor_over_relaxation_time_1e10_W_per_m_K2_s": {"300 K": 15, "600 K": 24, "900 K": 28}, "doping_at_that_power_factor_per_cm3": {"300 K": 1e+21, "600 K": 1e+21, "900 K": 1e+21}, "seebeck_coefficient_at_that_power_factor_microvolt_per_K": {"300 K": 156, "600 K": 209, "900 K": 243}, "gap_of_these_bands_eV": 3.27}, "structure": {"cell": {"a": 5.496, "b": 16.562, "c": 5.518}, "sites": [["Bi", "8b", 0.0246, 0.1733, 0], ["W", "4a", 0, 0, 0.463], ["O", "8b", 0.0774, 0.1071, 0.3889], ["O", "8b", 0.2341, 0.2494, 0.7131], ["O", "8b", 0.2434, 0.4795, 0.1703]], "relaxed_in": "r²SCAN", "starting_structure": "a calculated one from the Materials Project"}, "ground_state": {"method": "r²SCAN", "program": "dft", "energy_above_hull_meV_per_atom": 0, "magnetic_order": "none"}, "notes_on_the_results": {"notes": ["The bands are r²SCAN's, corrected by a fit to HSE06's own levels at 36 k-points. Near the edges the fit misses a point that is left out of it by about 5 meV, on average.", "The bands have a gap of 3.27 eV, against a gap of 2.47 eV in r²SCAN with spin–orbit coupling.", "Within 0.3 eV of their top, the valence bands have maxima at the zone-boundary point k = (0, 1, 0) (one valley), at a point near k = (0.5, 1, 0.42) (2 valleys, 0.11 eV lower), at a point near k = (0.47, 0.06, 0.39) (one valley, with one spin, 0.22 eV lower), at the zone-boundary point k = (0.5, 0.5, 0.5) (one valley, 0.24 eV lower) and further off at other points. Here k is in the reciprocal axes of the conventional cell. Valleys with a barrier of under 15 meV between them count as one. Where the coupling parts the spins, a valley that is named for a point may lie beside it. Where two bands cross, the interpolation can make the crossing look like a valley.", "The sums count the calculated bands' states within 1.2 eV of the band edges, with BoltzTraP2's limit on the Fermi function's argument (fd._FD_XMAX) set to 60. For the second set, our script finds the mean squared velocity at each energy in bins of 0.005 meV, on up to eight randomly shifted k-meshes.", "BoltzTraP2 interpolated the bands from 647 k-points that symmetry leaves distinct, and misses further points near the edges by about 1 meV. The crystal's lattice planes lie up to 8.3 Å apart, so each k-point near a band edge was put on a line of 16 across the zone, at right angles to those planes. As a check, the sums were repeated with lines of half as many, and with a Fourier series that is smoother from one line to the next, each time with other random shifts. That changes the given tables of Seebeck coefficients and conductivities by 1% or less, with a coefficient's size taken as at least 86 μV/K and at most 500.", "The highest power factor is sought among the dopings of 10¹⁷ to 10²¹ per cm³ that give the coefficient the carriers' own sign, and leave the Fermi level within 0.5 eV of the gap. At 600 and 900 K it is still rising at one of those limits.", "The remaining notes are on the crystal's structure and ground state.", "Without spin–orbit coupling, a wide gap in r²SCAN of an oxide of Bi is typically within about 10% of the measured edge of absorption."]}, "run_times": {"this_property": ["r²SCAN+SOC single point with band energies, 12 runs (18 atoms, 36 k-points): from 21 s (bands at 6 k-points) to 6.3 min (bands at 83 k-points) on 16 vCPUs, summing to 31 min.", "Gaussian-process model of a hybrid's correction to the bands, 3 runs: 2 s each on 4 vCPUs (Intel Xeon), summing to 6 s.", "HSE06+SOC single point with band energies, 2 runs (18 atoms, 15 k-points, light settings): 12 min (bands at 12 k-points) and 25 min (bands at 18 k-points) on 16 vCPUs.", "BoltzTraP2, band interpolation and Boltzmann transport, 3 runs (18 atoms, 26 bands): from 39 s to 52 s (both of those: 647 irreducible k-points) on 4 vCPUs (AMD EPYC), summing to 2.2 min.", "BoltzTraP2, band interpolation and search for valleys (18 atoms, 26 bands, 240 irreducible k-points): 5 s on 4 vCPUs (AMD EPYC).", "Together these used 18 vCPU-hours."]}}